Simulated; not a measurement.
{"formula": "Nb4SnC2P", "space_group": "P-6m2", "property": "optical response and colour of a metal", "method": {"name": "r²SCAN", "program": "dft", "known_error": "In our tests on 21 metals, its reflectance near 633 nm missed the measured one by 4 percentage points in the median, but by 19 to 28 in copper, TiN and AuAl₂, and in an earlier test by 38 in VN."}, "notes": ["The spectrum is that of independent particles, without local fields or spin–orbit coupling. The free electrons' damping isn't calculated, but taken as 0.1 eV. The transitions between bands are smeared by 0.1 eV, and their lifetimes, which would smooth peaks and dips, are left out.", "A reflectance is a flat surface's at normal incidence, and the colour is that of its mirror reflection in daylight. They and ε are means over polarisations. The film is free-standing and has that mean ε, and the sunlight is AM1.5G. The sphere is far smaller than the wavelength, and a value for a range is a mean over photon energy. The dip is the lowest clear local minimum from 390 to 750 nm, and its place is only rough.", "The lowest plasmon is taken as the first energy at which ε₁ rises through zero with an ε₂ under 2, or under 5 if that zero is sharp. The strongest peak of energy loss can lie far higher. Over 8 eV ε₁ often grazes zero, so the plasmon can be many eV wide, and another zero could have counted. Its energy hasn't been tested against measurement.", "The remaining notes are on the crystal's structure and ground state.", "r²SCAN puts grey tin, the reference for Sn, about 0.1 eV per atom too far below white tin, the metal (against the real difference in Mehl et al., arXiv:2010.07168). So a metal's formation energy can be about 0.1 eV too high for each Sn atom, as our fit to measured intermetallics also finds, with a wide scatter. That changes its energy above the hull only where elemental Sn is a competing phase."], "values": {"unscreened_plasma_energy_of_free_electrons_eV": 4.8, "least_unscreened_plasma_energy_over_polarisations_eV": 3.38, "polarisation_of_plasmon_and_onset": "across c", "lowest_plasmon_eV": 20.72, "interband_onset_eV": null, "reflectance_percent": {"450 nm": 48, "550 nm": 51, "633 nm": 50, "650 nm": 51}, "permittivity_at_633_nm": {"ε1": 1.5, "ε2": 18}, "dip_in_reflectance": {"wavelength_nm": 600, "reflectance_percent": 49}, "interband_ε2": {"0.5 eV": 74, "0.75 eV": 45, "1 eV": 34, "1.25 eV": 23, "1.5 eV": 23, "2 eV": 18, "3 eV": 14, "5 eV": 13}, "colour_CIELAB": {"L*": 76, "a*": -3, "b*": 2, "C*": 4}, "sunlight_absorbed_by_an_opaque_piece_percent": 42, "daylight_through_a_10_nm_film_percent": 23, "width_of_hyperbolic_range_eV": 0.0, "absorption_of_a_small_sphere_in_water_um2_per_um3": {"400 to 700 nm": 13, "700 to 1350 nm": 5.9}, "mean_interband_ε2_from_800_to_2500_nm": 37}, "structure": {"cell": {"a": 3.281, "c": 12.711}, "sites": [["Nb", "2g", 0, 0, 0.364], ["Nb", "2h", "1/3", "2/3", 0.1834], ["Sn", "1a", 0, 0, 0], ["C", "2i", "2/3", "1/3", 0.2692], ["P", "1d", "1/3", "2/3", 0.5]], "relaxed_in": "r²SCAN", "starting_structure": "a calculated one from the Open Quantum Materials Database"}, "ground_state": {"method": "r²SCAN", "program": "dft", "energy_above_hull_meV_per_atom": 13, "magnetic_order": "none"}, "notes_on_the_results": {"notes": ["The free electrons' plasma energy is 4.80 eV (5.4 across c and 3.4 along c). The plasmon is given for light polarised across c, where the crystal conducts best. That polarisation's ε₁ first rises through zero at 1.54 eV, but with an ε₂ of 17 that is too damped to count as a plasmon. The lowest zero that is sharp, or has little loss, is the plasmon at 20.72 eV.", "Up to 8 eV, the mean ε₂ of the transitions between bands has a local peak of 73 at 0.5 eV. For light polarised across c, the ε₂ of the transitions between bands is already over 1 at 0.3 eV, the lowest energy that is looked at, so no onset is given. A clear window, in which it stays under 1 just above the plasmon, is looked for only where the plasmon lies under 5 eV.", "At 633 nm, by axis, ε is 3.7 + 15i across c and −3.1 + 25i along c. Depending on the polarisation, it reflects 45% across c and 60% along c, a contrast of 15 points.", "The absorption of a small sphere of it in water has no strong, clear peak between 0.5 and 5 eV, but rises to 39 μm² per μm³ by 5 eV. The sphere's plasmon needs ε₁ near −3.5 and a small ε₂.", "From 1.56 eV to 3.45 eV, ε₁ is negative for one polarisation and positive for another, and that is the widest of several such stretches. But to count as hyperbolic it has to be larger in size than ε₂ in both, and no such range is 0.05 eV wide. Within that stretch it comes nearest at 2.70 eV, where ε is 4.6 + 15i across c and −5.1 + 17i along c."]}, "run_times": {"this_property": ["r²SCAN single point with independent-particle optics (8 atoms, 676 k-points, 98 bands, k·p interpolation between the k-points): 66 s on 4 vCPUs (AMD EPYC)."]}}